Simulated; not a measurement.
{"compound": "Sn(C17H31N2)Cl", "formula": "C17H31ClN2Sn", "g_per_mol": 417.6, "ligands_with_charges_guessed_from_their_bond_lengths": {"C17H31N2": "CCCCC(=NC1CCCCC1)[N-]C1CCCCC1, bound by 2 N", "Cl": "[Cl-], bound by 1 Cl"}, "crystal": "The start is a measured structure (at 150 K, Chlupatý et al., 2012, doi:10.1039/c2dt12472f; COD 7018742). As it's used here, it's in Cmc2_1 and is made of molecules, with 2 C17H31ClN2Sn in a primitive cell.", "method": "Plane-wave PAW DFT in VASP 6.6.1, at 520 eV, without spin–orbit coupling. rev-vdW-DF2 relaxed the crystal, with its cell and in its starting symmetry unless a mode at Γ proved clearly unstable, and the free molecule. r²SCAN-D4, r²SCAN+rVV10 and, in all but the dearest crystals, PBE0-D4 are single points on those structures. The compound is taken to stay this crystal and to evaporate whole: melting, other crystal forms, the loss of a ligand and decomposition weren't calculated, so a value doesn't show that it can be sublimed. Each molecule is in a cube that keeps it over 9 Å from its images, with a dipole correction. The crystal's k-mesh is 2×2×2 for its energies, in a primitive cell of 8.8×10.6×10.6 Å, and repeats over at least 10.5 Å for its relaxation. PBE0's exact exchange is cut off at 7 Å in both phases. No larger or smaller molecule was tried in the vapour. Its vibrations weren't calculated, so it has no vapour pressure, and the crystal's stability is untested.", "known_errors": ["In a check against measurements, rev-vdW-DF2 met our marks for enthalpies and temperatures, but missed our mark for changes between like compounds. They're mostly halides, carbonyls, cyclopentadienyls and β-diketonates, with no amide or alkoxide. Some vibrations, single points and gases' shapes were redone after its first scores.", "On 69 measured crystals the enthalpy's mean error was 13% in rev-vdW-DF2, 13% in r²SCAN-D4, 19% in r²SCAN+rVV10 and 11% in PBE0-D4, with biases of +8%, +3%, +17% and +3%. Part of that is the measurements', as two of one compound differ by 13% on average, in the 39 that have several. In rev-vdW-DF2 the change between 92 like pairs was off by 14 kJ/mol (81% of its mean size), with the right sign in 40 of the 53 changes of 10 kJ/mol or more.", "On 29, the kelvins at which a measured pressure is reached were off by 8%, 12%, 8% and 12%, in that order of methods, and the pressures by a mean 1.0, 1.6, 1.0 and 1.7 powers of ten. For the 16 metal-organics, hypothetical packings included, log10 of the calculated pressure over the measured one averaged +1.2, +1.9, +0.1 and +2.4, and 9 M(acac)3's entropies of sublimation were 12 to 20% too high, which r²SCAN+rVV10's high enthalpies offset.", "Hypothetical packings were off by 24% in 25 enthalpies and 15% in 6 temperatures, in rev-vdW-DF2. The worst temperature, ZrBr4's, was off by -44%.", "A second DFT program, our DFT code, repeated 44 early crystals' static energies on the same structures. It differed by a mean 1.5% in r²SCAN+rVV10, but was always lower in rev-vdW-DF2: by 4 to 7% for compounds with carbon, and by up to 18% for halides.", "In small crystals, 680 eV (six tested) or finer grids (five) moved the static energies by 0.6% at most. Another 3 Å on the least vacuum and the mesh's least repeat (eleven) moved them by up to 0.3%, or 2% in SbI3. A larger cell for the vibrations moved six crystals' entropies by up to 1.6%, and their lowest optical modes by up to 7%, but in 39 whose first cell had forces of over 0.04 eV/Å it moved the entropy by up to 6%, and in 17 of those a low mode by 10 to 58%. ", "For a random 30 early molecules of over 35 atoms, a longer search of the gas's shapes, from another seed, gained at most 0.6 kJ/mol (0.3% of the static energy). "], "spin": {"net_unpaired_electrons": "0", "about": "No other spin of the crystal's own molecule was calculated."}, "sublimation": [{"change": "Sn(C17H31N2)Cl, crystal → Sn(C17H31N2)Cl, gas", "static_energy_kJ_per_mol": {"rev-vdW-DF2": 145.6, "r²SCAN-D4": 124.4, "r²SCAN+rVV10": 145.1, "PBE0-D4": 125.3, "range": "21.2 kJ/mol, 16% of their mean size"}, "enthalpy_at_298_K_kJ_per_mol_guessed_as_2RT_less": {"rev-vdW-DF2": 140.6, "r²SCAN-D4": 119.4, "r²SCAN+rVV10": 140.1, "PBE0-D4": 120.4, "range": "21.2 kJ/mol, 16% of their mean size"}}], "parts_of_the_first_static_energy_kJ_per_mol": {"parting_the_rigid_molecules_in_rev-vdW-DF2": 159.5, "their_relaxing_in_the_gas_in_rev-vdW-DF2": -13.9, "the_D4_term_of_r²SCAN-D4": 83.2, "the_D4_term_of_PBE0-D4": 138.0}, "in_rev-vdW-DF2": {"mean_bonds_Å": {"measured": {"Sn–Cl": 2.482, "Sn–N": 2.195}, "relaxed_crystal": {"Sn–Cl": 2.57, "Sn–N": 2.241}, "gas": {"Sn–Cl": 2.453, "Sn–N": 2.235}}, "crystal": {"density_g_per_cm3": 1.503, "short_contacts_between_molecules_Å": {"Cl···C": 3.42, "H···H": 2.27, "C···H": 2.84, "Sn···Cl": 3.22}, "space_group": "Cmc2_1", "hall_symbol": "C 2c -2", "cell_Å_and_degrees": [17.177, 12.282, 8.75, 90.0, 90.0, 90.0], "fractional_sites": "Sn 0.0000 0.5223 0.3396; Cl 0.0000 0.6540 0.1113; N 0.0642 0.6376 0.4929; C 0.0000 0.6788 0.5569; C 0.0000 0.0772 0.7148; C 0.0000 0.7595 0.6868; C 0.0000 0.9593 0.7690; C 0.0000 0.8792 0.6351; C 0.3120 0.6647 0.4425; C 0.7640 0.2695 0.4504; C 0.2796 0.5779 0.5510; C 0.1780 0.7474 0.4173; C 0.1927 0.5578 0.5227; C 0.1443 0.6628 0.5289; H 0.0000 0.1357 0.8099; H 0.9484 0.0951 0.6443; H 0.0512 0.7442 0.7599; H 0.0514 0.9438 0.8419; H 0.0514 0.8949 0.5623; H 0.3108 0.6328 0.3238; H 0.8733 0.1826 0.4703; H 0.7873 0.3306 0.3701; H 0.7700 0.3056 0.5658; H 0.3122 0.5008 0.5385; H 0.2884 0.6049 0.6704; H 0.1433 0.8231 0.4233; H 0.1705 0.7155 0.2998; H 0.1689 0.4981 0.6048; H 0.1849 0.5216 0.4074; H 0.1485 0.6967 0.6464"}, "gas": {"Sn(C17H31N2)Cl": {"search": "The learned potential OrbMol-v2 relaxed 40 shaken starts, with any groups turned, and no other isomer tried. DFT relaxed the shape that it has in the crystal's start, and the potential's lowest. The second ended lower, by 2.8 kJ/mol.", "ligand_atoms_at_bonding_distance": "Sn has 1 Cl and 2 N", "dipole_D": 4.41, "structure_Å": "Sn 0.253 -1.245 1.178; Cl -1.941 -1.814 0.242; N 0.929 -0.315 -0.735; N -0.044 0.942 0.806; C 0.491 0.906 -0.417; C -2.896 1.514 -3.210; C 0.519 2.090 -1.352; C -1.492 1.200 -2.694; C -0.872 2.385 -1.950; C 3.362 -2.511 -3.513; C -2.121 3.294 3.743; C 1.839 -2.665 -3.576; C 3.755 -1.064 -3.201; C -2.803 3.041 2.396; C -0.615 3.508 3.565; C 1.173 -2.172 -2.289; C 3.089 -0.575 -1.912; C -2.156 1.865 1.659; C 0.032 2.336 2.821; C 1.560 -0.722 -1.973; C -0.646 2.080 1.465; H -3.328 0.655 -3.745; H -2.888 2.374 -3.900; H -3.572 1.761 -2.376; H 1.241 1.900 -2.161; H 0.884 2.974 -0.804; H -1.536 0.324 -2.023; H -0.840 0.916 -3.540; H -1.559 2.698 -1.145; H -0.782 3.249 -2.633; H 3.761 -3.173 -2.722; H 3.821 -2.838 -4.461; H -2.287 2.421 4.402; H -2.574 4.162 4.248; H 1.564 -3.716 -3.764; H 1.450 -2.082 -4.433; H 4.851 -0.969 -3.122; H 3.444 -0.414 -4.041; H -3.879 2.851 2.536; H -2.724 3.952 1.772; H -0.125 3.651 4.542; H -0.447 4.440 2.991; H 0.075 -2.254 -2.348; H 1.495 -2.810 -1.441; H 3.351 0.478 -1.707; H 3.456 -1.165 -1.050; H -2.634 1.693 0.680; H -2.301 0.933 2.237; H 1.109 2.513 2.662; H -0.055 1.415 3.430; H 1.187 -0.096 -2.810; H -0.505 2.990 0.846"}}}, "run_times": ["r²SCAN single point on a molecule, to choose its spin, in VASP (52 atoms): 45 s on 16 vCPUs (AMD EPYC).", "rev-vdW-DF2 relaxation of a crystal and its cell in VASP (104 atoms): 327 s on 16 vCPUs (AMD EPYC).", "single points on a crystal, up to r²SCAN+rVV10, in VASP (104 atoms): 315 s on 16 vCPUs (AMD EPYC).", "single points on a crystal, up to PBE0, in VASP (104 atoms): 2,269 s on 16 vCPUs (AMD EPYC).", "rev-vdW-DF2 single point on a molecule in its crystal's shape, in VASP (52 atoms): 201 s on 16 vCPUs (Intel Xeon).", "a search of a molecule's shapes, with the learned potential OrbMol-v2 (52 atoms): 226 s on 8 vCPUs (AMD EPYC).", "rev-vdW-DF2 relaxation of a molecule in VASP, 2 runs (52 atoms): 1,097 to 3,678 s each on 16 vCPUs (AMD EPYC, Intel Xeon).", "single points on a molecule, up to r²SCAN+rVV10, in VASP (52 atoms): 731 s on 16 vCPUs (AMD EPYC).", "single points on a molecule, up to PBE0, in VASP (52 atoms): 456 s on 16 vCPUs (AMD EPYC)."]}